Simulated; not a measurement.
{"subject": "3C-SiC with Sb on 3.7% of the Si sites (1.8×10²¹ cm⁻³)", "series": ["Dopants on 3.7% of the Si sites of 3C-SiC (1.8×10²¹ cm⁻³)", "Sb on Si in 3C-SiC"], "host": {"name": "3C-SiC", "space_group": "F-43m", "conventional_vectors_ang": {"a": [4.357, 0.0, 0.0], "b": [0.0, 0.0, 4.357], "c": [0.0, -4.357, 0.0]}, "about": "Its lattice was relaxed beforehand in our DFT code, with r²SCAN.", "conduction_edge_at": "X", "valence_edge_at": "Γ"}, "cell": {"about": "One neutral dopant in a periodic cell with the undoped lattice, so the dopants form an ordered array, all of them substitutional, with no pairs, clusters or compensating defects. It doesn't show whether so much can be dissolved, or how much of it would be active in a real sample. In particular, one neutral dopant can't form a negative DX centre by taking another's electron.", "formula": "Si26C27Sb", "nearest_dopants_apart_ang": 9.2, "vectors_ang": [[0.0, 6.535, 6.535], [6.535, 0.0, 6.535], [6.535, 6.535, 0.0]]}, "structure": {"method": "r²SCAN in VASP 6.6.1 (our patched build), on a k-mesh of 3×3×3, through Γ, with our own optimiser. PBEsol first relaxed 6 starts with no symmetry in a cell of 64 atoms: the dopant on its site, with its neighbours moved out or in, with a bond broken in either of two ways, and shaken. r²SCAN then relaxed the lowest few there, each with the symmetry that it nearly had, and the best once more with no symmetry and a bond stretched. The lowest, and up to three others that might be lower at this concentration, were then relaxed in this cell. A form with less symmetry is taken only if it's lower by about 0.03 eV. In r²SCAN, a dopant whose valence differs from the replaced atom's began with a moment, and unless one is given lost it, or was lower without it. A hybrid's own relaxation, which wasn't run, might trap a carrier that this leaves free.", "site": "Si site, beside 4 C", "point_group": "-43m", "keeps_the_site's_symmetry": true, "dopant's_move_ang": 0.0, "bonds_ang": ["C 2.052", "C 2.052", "C 2.052", "C 2.052"], "the_replaced_atom's_bonds_ang": ["C 1.887", "C 1.887", "C 1.887", "C 1.887"], "atoms_near_the_dopant_ang": ["Sb 0.000 0.000 0.000", "C 1.184 -1.185 -1.185", "C 1.184 1.184 1.184", "C -1.185 -1.185 1.184", "C -1.185 1.185 -1.185", "Si 2.209 2.209 -0.006", "Si -2.209 -2.209 -0.006", "Si 2.209 -0.006 2.209", "Si 0.006 -2.209 2.209", "Si -2.209 -0.006 -2.209", "Si 0.006 2.209 -2.209", "Si -0.006 2.209 2.209", "Si -2.209 0.006 2.209", "Si -2.209 2.209 0.006", "Si -0.006 -2.209 -2.209", "Si 2.209 0.006 -2.209", "Si 2.209 -2.209 0.006", "C 3.266 1.088 -1.088", "C -1.088 -3.267 -1.088", "C 3.266 -1.088 1.088", "C 1.088 -3.267 1.088", "C -1.088 -1.088 -3.267", "C 1.088 1.088 -3.267", "C 1.088 -1.088 3.266", "C 1.088 3.267 -1.088", "C -3.267 -1.088 -1.088", "C -1.088 1.088 3.266", "C -1.088 3.267 1.088", "C -3.267 1.088 1.088"]}, "lattice_strain": {"method": "r²SCAN in VASP 6.6.1 (our patched build): the doped cell's stress, less the undoped cell's and corrected for the plane waves' cutoff and the forces left on its atoms, over the host's stiffness. This is the strain that would free the cell, to first order, averaged over the dopant's orientations. It includes the free carriers' own effect. The bands below are at the undoped lattice, and the gap's further change is the undoped host's under this strain, in r²SCAN.", "known_error": "Against measured lattices, for 17 dopants in Si, Ge, diamond, GaAs, GaSb and two oxides, the median error in the strain over the dopants' density was 0.25 Å³, or 9%, with every sign right, which passed our check. In those oxides, Nb's in SrTiO₃ was 1% too large, and Sn's in In₂O₃ 37% too small. It has no layered host.", "mean_linear_strain_percent": 0.538, "linear_strain_over_the_dopants'_density_ang3": 3.0, "gap's_further_change_eV": 0.01}, "bands": {"method": "Each method is a self-consistent run in VASP 6.6.1 (our patched build) on the structure above, with a Gaussian smearing of 0.08 eV and no spin–orbit coupling. Our own script unfolds its orbitals by projecting them on the host's Bloch states. A doped cell's band edge is where most of the weight of the host's edge state has gone, so the dopant's own states may lie in the gap beyond it. Where the dopant splits degenerate states, an edge or valley is the mean of those that fold onto one k-point of the cell. Changes are from the same cell with no dopant, and an edge's own shift is against the mean potential at the cores of the host's atoms beyond the dopant's neighbours. A share on an atom is that of the weight within all the atoms' spheres. Carriers count as free where over half of their orbital (or 35%, if that gives a whole number of them) lies on the host's few states nearest the edge, or nearly all on its nearest dozen, and the edge itself holds some. Two filled orbitals that share one such state evenly count as one. The plane waves reach 430 eV, with the PAW files C_GW, Sb_GW and Si_GW. The undoped host's Fermi surface for that many carriers comes from fine k-meshes of its primitive cell, in the same method, at 0 K, and gives the rigid bands' values. The unfolded band's shift and slope at 2 pairs of k-points then give the values with the dopant, and those with the same carriers in a uniform background in its place. Those points lie away from the array's Bragg planes, on HSE06's surface for the nearest of 0.5, 1, 2 or 3 carriers in the cell. An ordered array also slows an orbital just by mixing in the host's states that it folds nearby, as a random alloy wouldn't. So the slope is divided by that which the same mixture of up to 14 of the nearest would have in the rigid bands. The Fermi level and the edges keep the array's repulsion between those states, except among nearly level ones, whose mean is taken. The optical mass is ne²/ε₀ωp², with ωp unscreened, so a measured plasma edge lies lower by about √ε∞. It has no enhancement by phonons. None of these functionals has the carriers' dynamical screening, which narrows a real doped crystal's gap, and only the hybrid has part of their exchange. The array folds host states near the conduction edge onto each other, and the dopant's self-consistent potential mixes them. The scattering potential is the root-mean-square matrix element between those that first become nearly level, about 0.89 eV from the edge and 0.96 Å⁻¹ apart, times the cell's volume. Where a second band is nearly level at the same wavevector, the mean includes the element with it too, which may be zero by symmetry. In the Born approximation the rate of scattering between them goes as its square. It isn't a mobility, and says nothing of scattering between other states. It's left out where the dopant mixes them strongly with further levels.", "known_error": "The masses missed our check against measured plasma energies: for 10 pairs of host and dopant, HSE06's median error was 32%, and the meta-GGAs' 19 to 34%. In HSE06, Mo in In₂O₃ got no mass, and counts as a miss. P in Ge was within 1%, Sn in In₂O₃ about 10% too light, C in GaAs 45% too heavy, and Nb in SrTiO₃ 65% too light. Two labs' masses for Al in ZnO themselves differ by a factor of 1.8. The rise of the absorption edge, or of the Fermi level over the valence edge, missed our check: for 10 donors in oxides and GaN, HSE06's was always above the measured one, by a median of 0.24 eV, or 82%, and the meta-GGAs' by 0.23 to 0.29 eV. It had the right order in 39 of the 41 pairs of one lab's samples that differ by over 0.05 eV. The gap's narrowing by carriers missed our check: for Si in β-Ga₂O₃ and Zn in GaAs, HSE06 gave only about 12% of that inferred from measurements, and the meta-GGAs about 5%. In our tests on F in ZnO and Al in Si, a cutoff of 620 eV with finer grids moved the meta-GGAs' change of gap, Fermi level and mass by at most 1%. For Al in 54 atoms of Si, a finer k-mesh moved HSE06's by 3%, 1% and under 1%. The array's shape matters. For 147 dopants in two shapes of cell, scaled to one concentration, r²SCAN's change of gap differed by a median of 0.012 eV (28% of it), and for one in ten by over 0.04 eV, or more than its own size. Between two shapes of cell, for 120 donors and acceptors in r²SCAN, the dopant's effect on the Fermi level differed by a median of 0.006 eV (2% of its depth), and for one in ten by over 0.04 eV (9%). Its effect on the mass differed by under 4% of the mass for nine in ten.", "HSE06, a screened hybrid": {"k_mesh": "2×2×2, through Γ", "spin": "It was run without spin.", "outcome": "Each dopant gives 1 free electron to the host's conduction band, or 1.8×10²¹ cm⁻³.", "undoped_gap_eV": 2.224, "gap_change_eV": -0.094, "conduction_edge": {"shift_eV": -0.162, "weight_kept_percent": 99, "on_the_dopant_percent": 9.3}, "valence_edge": {"shift_eV": -0.068, "weight_kept_percent": 99, "on_the_dopant_percent": 2.1}, "free_electrons": {"with_the_dopant": {"fermi_level_above_the_conduction_edge_eV": 0.741, "fermi_level_above_the_valence_edge_eV": 2.871, "optical_mass_in_electron_masses": 0.364, "unscreened_plasma_energy_eV": 2.6}, "undoped_in_a_uniform_background": {"gap_change_eV": -0.076, "fermi_level_above_the_conduction_edge_eV": 0.745, "optical_mass_in_electron_masses": 0.363, "unscreened_plasma_energy_eV": 2.61}, "undoped_with_rigid_bands": {"fermi_level_above_the_conduction_edge_eV": 0.728, "optical_mass_in_electron_masses": 0.37, "unscreened_plasma_energy_eV": 2.58, "states_at_the_fermi_level_per_eV_cm3": 4.2e+21}}, "band_at_the_fermi_surface": {"slope_over_the_undoped_band's": 1.02, "at_each_pair_of_k_points": [1.02, 1.02], "with_only_the_seven_nearest_put_down_to_the_array": 1.02, "with_the_array's_own_slowing": 1.01, "weight_kept_percent": 99, "on_the_dopant_percent": 9.1, "mostly_in_its_shell": "d", "on_the_replaced_atom_when_undoped_percent": 2.5}, "scattering_potential_for_electrons_eV_ang3": 5.0}, "r²SCAN, a meta-GGA": {"k_mesh": "6×6×6, through Γ", "spin": "It was run without spin.", "outcome": "Each dopant gives 1 free electron to the host's conduction band, or 1.8×10²¹ cm⁻³.", "undoped_gap_eV": 1.72, "gap_change_eV": -0.033, "conduction_edge": {"shift_eV": -0.103, "weight_kept_percent": 99, "on_the_dopant_percent": 9.3}, "valence_edge": {"shift_eV": -0.07, "weight_kept_percent": 99, "on_the_dopant_percent": 1.9}, "free_electrons": {"with_the_dopant": {"fermi_level_above_the_conduction_edge_eV": 0.707, "fermi_level_above_the_valence_edge_eV": 2.395, "optical_mass_in_electron_masses": 0.382, "unscreened_plasma_energy_eV": 2.54}, "undoped_in_a_uniform_background": {"gap_change_eV": -0.016, "fermi_level_above_the_conduction_edge_eV": 0.712, "optical_mass_in_electron_masses": 0.379, "unscreened_plasma_energy_eV": 2.55}, "undoped_with_rigid_bands": {"fermi_level_above_the_conduction_edge_eV": 0.711, "optical_mass_in_electron_masses": 0.38, "unscreened_plasma_energy_eV": 2.55, "states_at_the_fermi_level_per_eV_cm3": 4.3e+21}, "rigid_bands'_change_with_spin_orbit_coupling": {"fermi_level's_depth_eV": 0.0, "optical_mass_percent": 0}}, "band_at_the_fermi_surface": {"slope_over_the_undoped_band's": 0.99, "at_each_pair_of_k_points": [0.99, 1.0], "with_only_the_seven_nearest_put_down_to_the_array": 0.99, "with_the_array's_own_slowing": 0.99, "weight_kept_percent": 99, "on_the_dopant_percent": 9.1, "mostly_in_its_shell": "d", "on_the_replaced_atom_when_undoped_percent": 2.6}, "scattering_potential_for_electrons_eV_ang3": 4.0}, "TASK, a meta-GGA made for band gaps": {"k_mesh": "6×6×6, through Γ", "spin": "It was run without spin.", "outcome": "Each dopant gives 1 free electron to the host's conduction band, or 1.8×10²¹ cm⁻³.", "undoped_gap_eV": 1.99, "gap_change_eV": -0.068, "conduction_edge": {"shift_eV": -0.14, "weight_kept_percent": 99, "on_the_dopant_percent": 9.3}, "valence_edge": {"shift_eV": -0.071, "weight_kept_percent": 99, "on_the_dopant_percent": 1.8}, "free_electrons": {"with_the_dopant": {"fermi_level_above_the_conduction_edge_eV": 0.759, "fermi_level_above_the_valence_edge_eV": 2.681, "optical_mass_in_electron_masses": 0.356, "unscreened_plasma_energy_eV": 2.63}, "undoped_in_a_uniform_background": {"gap_change_eV": -0.053, "fermi_level_above_the_conduction_edge_eV": 0.766, "optical_mass_in_electron_masses": 0.353, "unscreened_plasma_energy_eV": 2.64}, "undoped_with_rigid_bands": {"fermi_level_above_the_conduction_edge_eV": 0.761, "optical_mass_in_electron_masses": 0.356, "unscreened_plasma_energy_eV": 2.64, "states_at_the_fermi_level_per_eV_cm3": 4e+21}}, "band_at_the_fermi_surface": {"slope_over_the_undoped_band's": 1.0, "at_each_pair_of_k_points": [1.0, 1.0], "with_only_the_seven_nearest_put_down_to_the_array": 1.0, "with_the_array's_own_slowing": 0.99, "weight_kept_percent": 99, "on_the_dopant_percent": 9.1, "mostly_in_its_shell": "d", "on_the_replaced_atom_when_undoped_percent": 2.6}, "scattering_potential_for_electrons_eV_ang3": 4.0}, "LAK, a meta-GGA made for gaps and bonding": {"k_mesh": "6×6×6, through Γ", "spin": "It was run without spin.", "outcome": "Each dopant gives 1 free electron to the host's conduction band, or 1.8×10²¹ cm⁻³.", "undoped_gap_eV": 2.132, "gap_change_eV": -0.086, "conduction_edge": {"shift_eV": -0.152, "weight_kept_percent": 99, "on_the_dopant_percent": 9.5}, "valence_edge": {"shift_eV": -0.067, "weight_kept_percent": 99, "on_the_dopant_percent": 2.0}, "free_electrons": {"with_the_dopant": {"fermi_level_above_the_conduction_edge_eV": 0.695, "fermi_level_above_the_valence_edge_eV": 2.741, "optical_mass_in_electron_masses": 0.386, "unscreened_plasma_energy_eV": 2.53}, "undoped_in_a_uniform_background": {"gap_change_eV": -0.06, "fermi_level_above_the_conduction_edge_eV": 0.699, "optical_mass_in_electron_masses": 0.384, "unscreened_plasma_energy_eV": 2.54}, "undoped_with_rigid_bands": {"fermi_level_above_the_conduction_edge_eV": 0.694, "optical_mass_in_electron_masses": 0.387, "unscreened_plasma_energy_eV": 2.53, "states_at_the_fermi_level_per_eV_cm3": 4.4e+21}}, "band_at_the_fermi_surface": {"slope_over_the_undoped_band's": 1.0, "at_each_pair_of_k_points": [1.0, 1.0], "with_only_the_seven_nearest_put_down_to_the_array": 1.0, "with_the_array's_own_slowing": 0.99, "weight_kept_percent": 99, "on_the_dopant_percent": 9.3, "mostly_in_its_shell": "d", "on_the_replaced_atom_when_undoped_percent": 2.6}, "scattering_potential_for_electrons_eV_ang3": 7.0}, "agreement": "The methods agree on the number of free carriers. At the undoped lattice the gap narrows in HSE06, r²SCAN, TASK and LAK. Against the rigid bands', the optical mass changes by no more than 8% in HSE06, r²SCAN, TASK and LAK."}, "run_times": ["PBEsol relaxation of a doped cell in VASP, 6 runs (64 atoms): 116 to 277 s each on 8 vCPUs (AMD EPYC, Intel Xeon).", "r²SCAN relaxation of a doped cell in VASP (64 atoms): 642 s on 16 vCPUs (AMD EPYC).", "r²SCAN relaxation of a doped cell in VASP (64 atoms): 916 s on 32 vCPUs (AMD EPYC).", "r²SCAN relaxation of a doped cell in VASP (54 atoms): 357 s on 8 vCPUs (AMD EPYC).", "r²SCAN bands of the doped cell in VASP (54 atoms): 405 s on 16 vCPUs (AMD EPYC).", "r²SCAN stress of the doped cell in VASP (54 atoms): 717 s on 16 vCPUs (AMD EPYC).", "r²SCAN stress of the undoped cell in VASP (54 atoms): 946 s on 16 vCPUs (AMD EPYC).", "r²SCAN bands of the undoped cell in VASP (54 atoms): 290 s on 32 vCPUs (AMD EPYC).", "r²SCAN bands of the undoped cell with carriers in a uniform background in VASP (54 atoms): 388 s on 16 vCPUs (AMD EPYC).", "TASK bands of the doped cell in VASP (54 atoms): 328 s on 16 vCPUs (AMD EPYC).", "TASK bands of the undoped cell in VASP (54 atoms): 281 s on 32 vCPUs (AMD EPYC).", "TASK bands of the undoped cell with carriers in a uniform background in VASP (54 atoms): 457 s on 16 vCPUs (AMD EPYC).", "LAK bands of the doped cell in VASP (54 atoms): 358 s on 16 vCPUs (AMD EPYC).", "LAK bands of the undoped cell in VASP (54 atoms): 185 s on 32 vCPUs (AMD EPYC).", "LAK bands of the undoped cell with carriers in a uniform background in VASP (54 atoms): 475 s on 16 vCPUs (AMD EPYC).", "HSE06 bands of the doped cell in VASP (54 atoms): 854 s on 32 vCPUs (AMD EPYC).", "HSE06 bands of the undoped cell in VASP (54 atoms): 995 s on 32 vCPUs (AMD EPYC).", "HSE06 bands of the undoped cell with carriers in a uniform background in VASP (54 atoms): 1,065 s on 32 vCPUs (AMD EPYC)."]}